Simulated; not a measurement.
{"formula": "Zn(NH3)CO3", "space_group": "Pna2_1", "property": "Seebeck coefficient against doping and temperature", "of": {"carriers": "electrons"}, "method": {"name": "Boltzmann equation at a constant relaxation time, on HSE06's bands with spin–orbit coupling, as our own script fitted them to its levels and r²SCAN's", "program": "The DFT code and BoltzTraP2 26.3.1", "known_error": "In our only tests with gaps over 1 eV in r²SCAN, on three oxides and TiCoSb, whose gaps reach 2.2 eV, it fell short of all 14 measured coefficients, typically by a third. Our checks add no k-points between the lines that a note describes, so a value can occasionally be off by several times what they show, above all where many bands cross near an edge, as in a supercell."}, "notes": ["Each mass is that of one parabolic band with as many electrons and the same conductivity or Seebeck coefficient.", "The values without an axis are for grains of all orientations side by side.", "While one sign of carrier conducts, the coefficient depends on how the relaxation time changes with energy, and not on its length. The second set of values has scattering in proportion to the density of states, which in doped crystals missed measurements by more, nearly always falling short, and sometimes had the wrong sign.", "The highest power factor is sought among the dopings of 10¹⁷ to 10²¹ per cm³ that give the coefficient the carriers' own sign, and leave the Fermi level within 0.5 eV of the gap.", "Doping only moves the Fermi level in the static crystal's bands, which is crude at 10²¹ per cm³. Phonon drag and polarons are left out, and whether the crystal can be so doped or so heated isn't calculated.", "The remaining notes are on the crystal's structure and ground state.", "The gap in r²SCAN+rVV10 is typically 20 to 30% too narrow, by our tests."], "structure": {"cell": {"a": 9.197, "b": 7.544, "c": 5.256}, "sites": [["Zn", "4a", 0.1426, 0.1825, 0], ["C", "4a", 0.122, 0.8616, 0.2578], ["O", "4a", 0.0148, 0.1065, 0.7241], ["O", "4a", 0.1606, 0.7188, 0.3731], ["O", "4a", 0.218, 0.9687, 0.1745], ["N", "4a", 0.0607, 0.3455, 0.2605], ["H", "4a", 0.0446, 0.6304, 0.7112], ["H", "4a", 0.0612, 0.2818, 0.4321], ["H", "4a", 0.11, 0.4654, 0.2861]], "relaxed_in": "r²SCAN+rVV10", "starting_structure": "a calculated one from the Materials Project"}, "values": {"net_doping_per_cm3": [1e+18, 1e+19, 1e+20, 1e+21], "seebeck_coefficient_microvolt_per_K": {"300 K": [-433, -240, -83, null], "600 K": [-523, -326, -146, null], "900 K": [-576, -379, -191, null]}, "seebeck_coefficient_with_scattering_by_density_of_states_microvolt_per_K": {"300 K": [-388, -198, -57, null], "600 K": [-476, -281, -108, null], "900 K": [-528, -331, -148, null]}, "seebeck_coefficient_by_axis_microvolt_per_K": {"a": {"300 K": [null, null, null, null], "600 K": [null, -326, -146, null], "900 K": [-576, -379, -191, null]}, "b": {"300 K": [-433, -240, -83, null], "600 K": [-522, -326, -146, null], "900 K": [-576, -378, -190, null]}, "c": {"300 K": [null, null, -83, null], "600 K": [null, null, -146, null], "900 K": [-576, -378, -190, null]}}, "conductivity_over_relaxation_time_1e18_per_ohm_m_s": {"300 K": [null, null, 4.4, null], "600 K": [0.044, 0.44, 4.3, null], "900 K": [0.043, 0.43, 4.2, null]}, "conductivity_over_relaxation_time_by_axis_1e18_per_ohm_m_s": {"a": {"300 K": [null, null, 5.1, null], "600 K": [null, 0.51, 5.0, null], "900 K": [0.05, 0.5, 4.9, null]}, "b": {"300 K": [0.041, 0.41, 4.0, null], "600 K": [0.04, 0.4, 3.9, null], "900 K": [0.039, 0.39, 3.9, null]}, "c": {"300 K": [null, null, 4.1, null], "600 K": [null, null, 4.0, null], "900 K": [0.04, 0.4, 3.9, null]}}, "fermi_level_above_the_conduction_band_bottom_eV": {"300 K": [-0.06, 0.0, 0.12, null], "600 K": [-0.18, -0.06, 0.1, null], "900 K": [-0.33, -0.14, 0.07, null]}, "conductivity_mass_in_electron_masses": {"300 K": [null, null, 0.64, null], "600 K": [0.64, 0.64, 0.65, null], "900 K": [0.65, 0.65, 0.66, null]}, "seebeck_mass_in_electron_masses": {"300 K": [0.62, 0.62, 0.63, null], "600 K": [0.63, 0.63, 0.63, null], "900 K": [0.63, 0.63, 0.64, null]}, "highest_power_factor_over_relaxation_time_1e10_W_per_m_K2_s": {"300 K": null, "600 K": 9.2, "900 K": 17}, "doping_at_that_power_factor_per_cm3": {"300 K": null, "600 K": 1e+20, "900 K": 2e+20}, "seebeck_coefficient_at_that_power_factor_microvolt_per_K": {"300 K": null, "600 K": -133, "900 K": -134}, "gap_of_these_bands_eV": 5.8}, "ground_state": {"method": "r²SCAN+rVV10", "program": "dft", "energy_above_hull_meV_per_atom": 3, "magnetic_order": "none"}, "notes_on_the_results": {"notes": ["The bands are r²SCAN's, corrected by a fit to HSE06's own levels at 38 k-points. Near the edges the fit misses a point that is left out of it by about 1 meV, on average.", "The bands have a gap of 5.80 eV, against a gap of 4.42 eV in r²SCAN with spin–orbit coupling.", "Within 0.3 eV of their bottom, the conduction bands have minima at Γ (one valley).", "The sums count the calculated bands' states within 1.2 eV of the band edges, with BoltzTraP2's limit on the Fermi function's argument (fd._FD_XMAX) set to 60. For the second set, our script finds the mean squared velocity at each energy in bins of 0.005 meV, on up to eight randomly shifted k-meshes.", "BoltzTraP2 interpolated the bands from 309 k-points that symmetry leaves distinct, and misses further points near the edges by about 1 meV. The crystal's lattice planes lie up to 9.2 Å apart, so each k-point near a band edge was put on a line of 12 across the zone, at right angles to those planes. As a check, the sums were repeated with lines of half as many, and with a Fourier series that is smoother from one line to the next, each time with other random shifts. That changes the given tables of Seebeck coefficients and conductivities by 5% or less, with a coefficient's size taken as at least 86 μV/K and at most 500. Any that it changes by over 5%, or doesn't give, is null, as is an axis's coefficient wherever its conductivity is. So is any mass or power factor that rests on one, or itself changes by over 10%, or whose best doping isn't settled.", "A Seebeck coefficient is also null where the Fermi level would lie over 0.5 eV beyond the gap, which wasn't calculated."]}, "run_times": {"this_property": ["r²SCAN single point (36 atoms, 45 k-points): 16 s on 4 vCPUs (AMD EPYC).", "r²SCAN single point (36 atoms, 120 k-points): 16 s on 16 vCPUs (AMD EPYC).", "r²SCAN single point with band energies (36 atoms, 45 k-points, bands at 54 k-points): 19 s on 16 vCPUs (AMD EPYC).", "r²SCAN single point with band energies (36 atoms, 45 k-points, bands at 4 k-points): 25 s on 4 vCPUs (AMD EPYC).", "r²SCAN+SOC single point with band energies, 5 runs (36 atoms, 45 k-points): from 11 s (bands at 6 k-points) to 2.7 min (bands at 68 k-points) on 16 vCPUs, summing to 4.4 min.", "Gaussian-process model of a hybrid's correction to the bands, 3 runs: 1 to 2 s each on 4 vCPUs (AMD EPYC), summing to 4 s.", "HSE06+SOC single point with band energies, 4 runs (36 atoms, 18 k-points, light settings): from 3.3 min (bands at 6 k-points) to 7.8 min (bands at 9 k-points) on 32 vCPUs (Intel Xeon), summing to 19 min.", "r²SCAN+SOC single point with band energies, 3 runs (36 atoms, 45 k-points): from 65 s (bands at 69 k-points) to 2.5 min (bands at 68 k-points) on 16 vCPUs (Intel Xeon), summing to 5.0 min.", "BoltzTraP2, band interpolation and Boltzmann transport, 3 runs (36 atoms, 24 bands): from 31 s to 38 s (both of those: 309 irreducible k-points) on 4 vCPUs (Intel Xeon), summing to 1.7 min.", "BoltzTraP2, band interpolation and search for valleys (36 atoms, 24 bands, 109 irreducible k-points): 4 s on 4 vCPUs (Intel Xeon).", "Together these used 13 vCPU-hours."]}}